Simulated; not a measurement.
{"formula": "CaNiIn5", "space_group": "P4/mmm", "property": "relaxed structure and formation energy", "method": {"name": "r²SCAN", "program": "dft", "known_error": "On alloys and other crystals with few anions or none in our tests, it missed measured formation enthalpies by 0.05 eV per atom and volumes by 1.5% on average. Its competing phases and elements may have used one too. Put on one zero, their energies agreed within 0.13 meV per atom in nine of ten, but about one magnetic run in fifty ended in another state."}, "notes": ["A learned potential took the relaxation's first steps, and DFT finished it. No distortion of lower symmetry was looked for, except any that an order of spins or orbitals brings, so the crystal may be unstable against one.", "The hull is built from a list of measured and predicted phases of these elements, in the same method. Most of those were relaxed by a learned potential and then loosely by DFT, which in a few left the potential's cell as it was.", "In our tests the cohesive energies of 22 transition metals missed by 0.4 eV per atom on average, and a compound carries its elements' errors in proportion.", "The states at the Fermi level are averaged over about 0.1 eV.", "A label such as In1 counts that element's sites, in the structure's order.", "The formation energy is relative to fcc Ca, ferromagnetic fcc Ni and tetragonal In.", "Our list of phases has no other structure of this formula, so none was compared."], "structure": {"cell": {"a": 4.607, "c": 7.479}, "sites": [["Ca", "1a", 0, 0, 0], ["Ni", "1b", 0, 0, 0.5], ["In", "1c", 0.5, 0.5, 0], ["In", "4i", 0, 0.5, 0.3052]], "relaxed_in": "r²SCAN", "before_relaxation": {"source": "a calculated one from the Alexandria database", "space_group": "P4/mmm", "cell": {"a": 4.66, "c": 7.624}, "sites": [["Ca", "1a", 0, 0, 0], ["Ni", "1b", 0, 0, 0.5], ["In", "1c", 0.5, 0.5, 0], ["In", "4i", 0, 0.5, 0.3055]]}}, "values": {"formation_energy_eV_per_atom": -0.324, "energy_above_hull_meV_per_atom": 18, "cohesive_energy_eV_per_atom": 3.0, "band_gap_eV": 0.0, "states_at_fermi_level_per_eV_per_atom": 0.36, "unenhanced_sommerfeld_coefficient_mJ_per_K2_per_mol_of_atoms": 0.85, "density_g_per_cm3": 7.04, "volume_Å3_per_atom": 22.68, "magnetic_order": "none", "dimensions_of_bonding": 3, "is_polar": false, "nearest_neighbours_Å": {"Ni–In": 2.73, "In–In": 2.91, "Ca–In": 3.24}, "neighbours": {"Ca": "12 In (8 at 3.24 and 4 at 3.26 Å)", "Ni": "8 In at 2.73 Å [cube]", "In1": "8 In at 3.24 Å and 4 Ca at 3.26 Å [cuboctahedron]", "In2": "2 Ni at 2.73 Å, 7 In (1 at 2.91, 2 at 3.24 and 4 at 3.26 Å) and 2 Ca at 3.24 Å"}, "shortest_distances_of_other_pairs_Å": {"Ca–Ni": 3.74}, "lowest_mixture_of_other_formulas": [{"formula": "Ni3In7", "space_group": "Im-3m", "share_of_atoms": 0.476, "formation_energy_eV_per_atom": -0.183, "structure_is_from": "the Materials Project"}, {"formula": "CaIn2", "space_group": "P6_3/mmc", "share_of_atoms": 0.429, "formation_energy_eV_per_atom": -0.594, "structure_is_from": "the Materials Project"}, {"formula": "In", "share_of_atoms": 0.095}], "energy_above_that_mixture_meV_per_atom": 18}, "notes_on_the_results": {"notes": ["The relaxed crystal is itself among the listed phases, one from Alexandria.", "No lower state came from starting with parallel or opposed spins."]}, "run_times": {"relaxation_and_ground_state": ["The learned potential PET-OMat, first guess at the structure, which DFT may not use (7 atoms): 9 s on 4 vCPUs (Intel Xeon).", "r²SCAN single point, 10 runs: from 5 s (7 atoms, 192 k-points, light settings) to 26 s (14 atoms, 96 k-points, spin-polarised, light settings) on 4 vCPUs (AMD EPYC), summing to 2.6 min.", "r²SCAN relaxation (7 atoms, 256 k-points, 5 steps): 12 s on 4 vCPUs (AMD EPYC).", "r²SCAN relaxation (7 atoms, 576 k-points, 4 steps): 11 s on 16 vCPUs (AMD EPYC).", "r²SCAN single point with band energies (7 atoms, 294 k-points, bands at 129 k-points): 15 s on 4 vCPUs (AMD EPYC).", "Together these used 16 vCPU-minutes."]}}